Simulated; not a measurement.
{"material": "amorphous Si₆₀Al₄₀ oxynitride with 36% N", "family": "silicate glasses and oxynitrides", "design": {"base": "Si", "second": "Al", "second_percent": 40, "third": null, "third_percent": 0, "fourth": null, "fourth_percent": 0, "nitrogen": 36}, "nominal_atomic_percent": {"Al": 15.84, "N": 21.74, "O": 38.66, "Si": 23.76}, "method": "One cell of this glass, which learned potentials quenched from the melt and DFT then relaxed. One cell's values scatter about the glass's. Springs kept the hot anions from pairing. So fast a quench leaves more disorder than a real glass has, and the composition may really crystallise or unmix. VASP then calculated the cells in r²SCAN+rVV10 at one k-point, without spin. A cell counts as relaxed if no force is over 0.15 eV/Å. A learned potential proposes how the ions follow a strain or a field, and directions in which it slides are pinned. That can leave one cell's modulus a fifth too high. The moduli are Voigt's averages, an upper bound. Neighbours are counted within 1.32 times the cation's usual distance to its three nearest anions, and their means are over the cations. The mean bond length averages each kind of bond's median. The formation energy is from the elements' crystals and molecules, whose runs had their own cutoff and k-meshes, with no correction. The electrons' responses are plain r²SCAN's. The spectrum is of independent electrons on a finer mesh, with the empty bands raised by HSE06's shift. Tauc's line is fitted where α is 30,000 to 200,000 per cm, and no gap is given where it ends well below the cells' lowest transitions. The index is at 633 nm, from ε∞ in a finite field, with that spectrum's dispersion.", "check_against_measurements": {"summary": "Against measurements on dense films and bulk glasses of oxides and oxynitrides, this method's mean error, and its root-mean-square error in a change, were: density 1% low and 5% (45 cases); Young's modulus 18% low and 21% (29 cases); index 1% high and 3% (34 cases); dielectric constant κ 3% low and 37% (76 cases); Tauc gap 13% low and 23% (31 cases, and 1 with no value). Over amorphous materials of all sorts, they were 1% high and 2% for 50 bond lengths, and 1% high and 13% for 53 coordination numbers. No formation energy or thermal conductivity was compared.", "properties": {"density": {"bar": "met", "least_change_taken_as_resolved": "12%"}, "Young's modulus": {"bar": "missed, with an error in a change of 21% (23% among films), against a bar of 11% and 64% for predicting no change", "least_change_taken_as_resolved": "26%"}, "refractive index": {"bar": "missed, with an error in a change of 4.1% among films, against a bar of 3.5% and 19% for predicting no change", "least_change_taken_as_resolved": "7%"}, "dielectric constant κ": {"bar": "missed, with an error in a change of 37% (45% among films), against a bar of 15% and 90% for predicting no change", "least_change_taken_as_resolved": "45%"}, "Tauc gap": {"bar": "missed, with an error in a change of 23%, against a bar of 9% and 39% for predicting no change", "least_change_taken_as_resolved": "26%"}, "mean bond length": {"bar": "missed, with an error in a change of 2.7% among films, against a bar of 2% and 22% for predicting no change", "least_change_taken_as_resolved": "4%"}, "mean coordination number": {"bar": "missed, with an error in a change of 13% (15% among films), against a bar of 10% and 69% for predicting no change", "least_change_taken_as_resolved": "17%"}}}, "atoms_in_the_cell": {"Al": 16, "N": 22, "O": 39, "Si": 24}, "density_g_per_cm3": 2.616, "youngs_modulus_gpa": 127.616, "mean_coordination": 4.15, "mean_bond_length_angstrom": 1.743, "formation_energy_ev_per_atom": -2.266, "static_dielectric_constant": 5.96, "refractive_index": 1.689, "tauc_gap_ev": 5.51, "bulk_modulus_gpa": 83.56, "shear_modulus_gpa": 51.232, "electronic_dielectric_constant": 2.8, "hse06_gap_between_levels_at_gamma_ev": 4.692, "failures": [], "structure_from_the_learned_potential": {"cubic_cell_side_angstrom": 10.916, "positions_angstrom": {"Al": [[1.179, 0.542, 8.605], [6.132, 7.544, 1.208], [0.566, 9.527, 6.721], [4.233, 10.027, 8.701], [10.803, 7.889, 4.108], [7.712, 9.808, 4.449], [5.498, 9.328, 5.979], [9.443, 0.002, 7.979], [8.728, 3.549, 3.917], [0.169, 5.437, 2.186], [4.258, 1.63, 1.899], [6.507, 4.665, 4.857], [4.758, 9.77, 3.017], [6.627, 0.569, 8.373], [10.105, 10.251, 2.607], [7.477, 0.668, 1.99]], "N": [[4.183, 8.058, 6.042], [9.374, 8.488, 10.418], [5.607, 0.251, 1.981], [0.062, 6.456, 0.68], [10.565, 8.526, 2.394], [6.706, 8.94, 0.117], [5.184, 10.63, 7.194], [8.212, 0.319, 0.303], [2.431, 4.126, 5.193], [3.145, 0.687, 8.539], [8.865, 7.959, 4.836], [1.746, 4.56, 2.559], [7.398, 3.205, 5.279], [5.626, 2.12, 8.039], [3.185, 6.647, 4.265], [5.634, 5.834, 0.733], [5.275, 0.078, 9.975], [2.994, 2.079, 3.166], [9.898, 2.622, 0.083], [7.426, 4.083, 0.744], [3.903, 2.258, 5.98], [1.174, 8.506, 5.356]], "O": [[10.68, 0.262, 1.27], [8.324, 7.334, 7.83], [8.27, 2.289, 2.455], [3.523, 8.736, 9.548], [5.076, 3.059, 1.484], [5.954, 9.482, 4.252], [0.487, 6.183, 3.874], [8.278, 1.282, 7.388], [9.667, 4.289, 2.368], [10.236, 6.24, 9.017], [1.751, 6.869, 9.364], [7.901, 10.239, 8.84], [4.899, 5.032, 5.783], [7.818, 6.317, 10.087], [0.332, 2.305, 3.136], [0.163, 0.323, 7.151], [7.253, 7.412, 2.59], [1.55, 2.604, 0.821], [1.122, 8.863, 0.004], [1.35, 9.432, 8.358], [10.336, 0.266, 9.534], [1.409, 1.544, 5.342], [9.717, 9.306, 7.021], [3.346, 0.813, 0.596], [3.298, 9.508, 3.912], [4.743, 8.81, 1.515], [4.119, 2.837, 10.042], [3.826, 4.205, 7.899], [9.672, 2.3, 5.082], [8.32, 10.285, 2.854], [6.115, 4.543, 9.212], [6.299, 6.675, 4.935], [7.215, 9.13, 6.301], [10.565, 10.836, 4.202], [0.955, 4.473, 10.056], [8.246, 5.353, 4.232], [1.068, 2.138, 9.219], [7.682, 0.506, 5.058], [5.883, 4.691, 3.257]], "Si": [[5.902, 4.395, 1.696], [8.092, 9.684, 10.45], [4.621, 6.631, 5.24], [0.559, 5.994, 10.039], [8.119, 1.826, 5.814], [0.627, 2.976, 10.474], [1.689, 2.881, 2.379], [1.944, 8.454, 9.581], [3.715, 3.958, 6.318], [7.731, 6.885, 4.001], [3.904, 1.23, 10.074], [6.779, 5.208, 10.537], [8.958, 7.151, 9.35], [8.545, 8.274, 6.555], [5.506, 10.072, 0.537], [4.364, 1.25, 7.273], [0.058, 1.431, 4.471], [2.805, 8.303, 4.893], [10.717, 8.152, 0.747], [8.842, 3.338, 1.234], [4.983, 3.472, 8.83], [9.804, 0.87, 0.073], [2.686, 2.373, 4.788], [2.05, 5.361, 4.019]]}}, "structure_relaxed_by_dft": {"cubic_cell_side_angstrom": 10.896, "positions_angstrom": {"Al": [[1.171, 0.537, 8.577], [6.099, 7.536, 1.206], [0.558, 9.511, 6.706], [4.243, 10.007, 8.677], [10.792, 7.87, 4.101], [7.697, 9.801, 4.449], [5.485, 9.316, 5.967], [9.419, 10.894, 7.965], [8.723, 3.544, 3.911], [0.176, 5.428, 2.174], [4.25, 1.619, 1.885], [6.501, 4.663, 4.852], [4.739, 9.763, 3.015], [6.614, 0.579, 8.374], [10.086, 10.234, 2.603], [7.464, 0.671, 1.986]], "N": [[4.179, 8.04, 6.042], [9.367, 8.471, 10.384], [5.601, 0.25, 1.973], [0.073, 6.444, 0.668], [10.541, 8.505, 2.39], [6.687, 8.922, 0.115], [5.194, 10.625, 7.176], [8.192, 0.317, 0.297], [2.43, 4.117, 5.174], [3.137, 0.677, 8.512], [8.86, 7.941, 4.822], [1.756, 4.549, 2.536], [7.4, 3.21, 5.271], [5.614, 2.132, 8.039], [3.185, 6.636, 4.253], [5.602, 5.83, 0.743], [5.267, 0.082, 9.957], [2.992, 2.058, 3.155], [9.874, 2.621, 0.069], [7.4, 4.083, 0.746], [3.914, 2.26, 5.962], [1.17, 8.478, 5.359]], "O": [[10.66, 0.26, 1.265], [8.311, 7.298, 7.807], [8.252, 2.289, 2.452], [3.533, 8.725, 9.536], [5.062, 3.052, 1.481], [5.942, 9.483, 4.246], [0.497, 6.169, 3.867], [8.263, 1.295, 7.4], [9.662, 4.28, 2.354], [10.208, 6.187, 8.999], [1.742, 6.863, 9.321], [7.877, 10.216, 8.82], [4.893, 5.033, 5.789], [7.793, 6.323, 10.081], [0.34, 2.304, 3.151], [0.152, 0.323, 7.124], [7.228, 7.409, 2.581], [1.54, 2.574, 0.816], [1.134, 8.848, 0.011], [1.353, 9.424, 8.341], [10.316, 0.258, 9.511], [1.432, 1.52, 5.341], [9.695, 9.281, 7.015], [3.335, 0.789, 0.592], [3.288, 9.508, 3.928], [4.717, 8.803, 1.511], [4.094, 2.83, 10.031], [3.793, 4.199, 7.89], [9.669, 2.293, 5.093], [8.304, 10.272, 2.855], [6.083, 4.56, 9.202], [6.303, 6.658, 4.936], [7.198, 9.096, 6.287], [10.545, 10.807, 4.201], [0.987, 4.46, 10.042], [8.235, 5.339, 4.193], [1.061, 2.128, 9.191], [7.687, 0.507, 5.073], [5.842, 4.686, 3.267]], "Si": [[5.869, 4.399, 1.701], [8.074, 9.658, 10.428], [4.619, 6.621, 5.23], [0.567, 5.975, 10.013], [8.113, 1.836, 5.823], [0.629, 2.966, 10.448], [1.692, 2.87, 2.37], [1.95, 8.444, 9.563], [3.7, 3.958, 6.309], [7.724, 6.875, 3.985], [3.884, 1.22, 10.048], [6.749, 5.216, 10.528], [8.947, 7.128, 9.33], [8.53, 8.247, 6.537], [5.489, 10.054, 0.535], [4.364, 1.256, 7.261], [0.068, 1.421, 4.484], [2.8, 8.284, 4.896], [10.701, 8.137, 0.745], [8.819, 3.34, 1.224], [4.962, 3.48, 8.823], [9.782, 0.868, 0.068], [2.693, 2.368, 4.775], [2.053, 5.349, 3.995]]}}, "run_times": ["melt and quench on the learned potential PET-MAD-S 1.6 (with VASP's single points, to correct its pressure), 6 runs (101 atoms): 3,281 to 7,999 s each on 4 vCPUs (AMD EPYC, Intel Xeon).", "r²SCAN+rVV10 relaxation in VASP, 6 runs (101 atoms): 188 to 410 s each on 16 vCPUs (AMD EPYC, Intel Xeon).", "r²SCAN response to a field in VASP, 4 runs (101 atoms): 552 to 1,775 s each on 16 vCPUs (AMD EPYC, Intel Xeon).", "r²SCAN+rVV10 force constants in VASP, 4 runs (101 atoms): 332 to 687 s each on 16 vCPUs (AMD EPYC, Intel Xeon).", "r²SCAN+rVV10 elastic constants in VASP, 6 runs (101 atoms): 553 to 1,101 s each on 16 vCPUs (AMD EPYC, Intel Xeon).", "HSE06 levels in VASP, 4 runs (101 atoms): 80 to 164 s each on 16 vCPUs (AMD EPYC, Intel Xeon).", "r²SCAN optical spectrum in VASP, 4 runs (101 atoms): 350 to 753 s each on 16 vCPUs (AMD EPYC, Intel Xeon).", "r²SCAN response to a field in VASP (again, by damped steps, as the Born charges had missed their sum rule) (101 atoms): 913 s on 16 vCPUs (Intel Xeon)."]}